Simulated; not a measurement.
{"formula": "Cr2VS4", "space_group": "Cm", "property": "a calculation that gave no result", "of": {"calculation": "magnetocrystalline anisotropy", "settings": {"functional": "r2SCAN", "self-consistent": false}}, "method": {"name": "magnetocrystalline anisotropy, for the crystal as relaxed in r²SCAN", "program": "dft"}, "notes": ["The remaining notes are on the crystal's structure and ground state.", "r²SCAN can choose the wrong magnetic order, or give one to a crystal that really has none."], "caution": "The crystal's structure or ground state is in some doubt; see the notes after the results.", "structure": {"cell": {"a": 12.637, "b": 3.417, "c": 6.069, "beta": 117.85}, "sites": [["Cr", "2a", 0, 0, 0], ["Cr", "2a", 0.2648, 0, 0.2825], ["V", "2a", 0.5204, 0, 0.5614], ["S", "2a", 0.1377, 0, 0.8425], ["S", "2a", 0.3807, 0, 0.7339], ["S", "2a", 0.6302, 0, 0.3092], ["S", "2a", 0.8897, 0, 0.2449]], "relaxed_in": "r²SCAN", "starting_structure": "a calculated one from the Materials Project"}, "ground_state": {"method": "r²SCAN", "program": "dft", "energy_above_hull_meV_per_atom": 45, "magnetic_order": "antiferromagnetic"}, "notes_on_the_results": {"notes": ["The anisotropy is not settled, since the spins' response to spin–orbit coupling comes out unstable. An unstable response may be the method's fault, or the calculated collinear order may be no minimum.", "The remaining notes are on the crystal's structure and ground state.", "The crystal lies 45 meV per atom above another structure of this formula, one from the Materials Project in space group C2/m.", "In its magnetic order, a distortion strains the crystal by up to 0.4% and shifts atoms by up to 0.07 Å, which is averaged out in the structure that is given.", "Without a U, the gap in r²SCAN of a compound with moments on an open d shell can be several times too narrow."]}, "run_times": {"this_calculation": ["r²SCAN single point with force-theorem magnetic anisotropy, stopped by an error, 3 runs (14 atoms, 64 k-points, spin-polarised): 51 to 81 s each on 16 vCPUs (AMD EPYC), summing to 3.1 min."]}}